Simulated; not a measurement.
{"material": "amorphous Hf₄₆La₃₉Zr₁₅ oxide", "nominal_atomic_percent": {"Hf": 16.4, "La": 13.9, "O": 64.35, "Zr": 5.35}, "how_its_cells_were_made": "The learned potential PET-MAD-S 1.6 cooled 6 melts of about 100 atoms (starting temperature 4400 to 4500 K) at 96 to 99 K/ps, with its pressure corrected to DFT's, to 45% of their starting temperature, and then to 300 K in a few ps. VASP, in r²SCAN+rVV10 without spin, then relaxed each glass's atoms and volume at 0 K. Springs kept the hot anions from pairing. So fast a quench leaves more disorder than a real glass has, and the composition may really crystallise or unmix.", "cell": "Number 6 of 6. One cell's values scatter about the glass's.", "atoms_in_the_cell": {"Hf": 17, "La": 14, "O": 65, "Zr": 5}, "structure": {"method": "A learned potential's quench, last relaxed in r²SCAN+rVV10 by our DFT code.", "cubic_cell_side_angstrom": 11.429, "positions_angstrom": {"Hf": [[10.24, 5.83, 3.78], [10.17, 8.88, 3.95], [6.01, 2.15, 0.09], [4.51, 2.52, 5.6], [8.66, 7.39, 1.43], [1.1, 9.85, 6.77], [8.46, 11.23, 10.38], [2.57, 9.36, 1.01], [3.91, 3.77, 2.02], [5.44, 6.73, 0.17], [1.38, 4.47, 6.17], [10.57, 10.7, 1.23], [4.44, 5.8, 5.2], [7.52, 5.13, 6.35], [7.95, 4.38, 10.3], [11.1, 8.78, 10.05], [1.39, 1.64, 7.32]], "La": [[7.14, 4.28, 2.89], [1.45, 0.68, 3.66], [6.63, 8.4, 4.01], [7.22, 1.86, 7.81], [8.1, 0.28, 3.33], [5.12, 10.12, 10.26], [0.88, 6.07, 1.13], [2.53, 7.38, 8.75], [3.9, 4.03, 9.05], [2.03, 1.53, 11.31], [9.99, 2.85, 5.48], [10.13, 2.93, 1.21], [4.35, 10.48, 5.92], [11.24, 4.54, 9.33]], "O": [[0.08, 3.2, 7.45], [6.27, 9.11, 6.3], [9.58, 7.8, 11.12], [2.59, 5.07, 2.06], [2.05, 8.09, 6.58], [7.48, 6.73, 7.57], [10.41, 10.69, 10.57], [3.02, 10.68, 2.38], [7.56, 9.59, 10.57], [0.25, 0.97, 1.4], [8.54, 3.7, 7.28], [9.48, 3.14, 10.25], [0.6, 3.82, 11.37], [1.83, 5.23, 7.99], [6.31, 3.5, 9.57], [5.41, 0.26, 0.71], [4.16, 8.38, 0.23], [0.11, 7.39, 4.46], [9.18, 5.72, 9.38], [7.55, 3.35, 0.61], [3.07, 3.12, 6.75], [6.72, 0.9, 10.05], [5.34, 5.12, 1.4], [1.09, 2.42, 5.28], [8.67, 4.75, 4.76], [6.62, 7.67, 1.73], [6.39, 6.06, 4.8], [4.51, 6.16, 7.18], [5.74, 2.29, 2.25], [4.28, 9.19, 8.16], [8.57, 9.91, 4.83], [5.94, 3.83, 6.36], [2.43, 5.74, 5.01], [8.73, 7.39, 3.86], [1.05, 9.33, 8.73], [8.88, 2.41, 3.27], [5.34, 1.09, 6.72], [2.17, 7.91, 2.4], [9.61, 8.73, 8.63], [2.95, 10.77, 10.99], [10.61, 7.32, 2.24], [7.39, 6.21, 11.14], [3.81, 1.04, 4.48], [2.11, 2.22, 9.1], [5.88, 10.81, 3.66], [4.5, 3.98, 4.05], [0.59, 9.34, 0.54], [11.23, 0.29, 6.96], [8.59, 0.95, 5.81], [10.76, 9.37, 5.94], [8.55, 11.4, 8.35], [6.09, 7.81, 9.6], [11.2, 4.49, 2.72], [4.07, 5.92, 10.26], [8.86, 5.43, 1.96], [4.16, 2.93, 11.33], [10.93, 10.71, 3.3], [2.45, 11.4, 7.0], [4.24, 7.7, 4.63], [11.08, 5.04, 5.53], [9.07, 9.45, 2.1], [2.96, 1.94, 2.12], [0.71, 6.98, 10.21], [1.98, 9.91, 4.81], [8.91, 0.51, 0.9]], "Zr": [[2.09, 7.85, 4.43], [4.62, 0.5, 2.54], [9.38, 10.72, 6.65], [8.24, 7.56, 9.52], [5.66, 7.79, 7.62]]}}, "density": {"method": "The volume that VASP's r²SCAN+rVV10 gave after the learned potential's quench.", "known_error": "It was 4% from the measured density (root mean square) in 45 oxide glasses and dense films.", "g_per_cm3": 7.2}, "thermal_conductivity": {"method": "Calculated by the harmonic theory of Allen and Feldman, in r²SCAN+rVV10 without spin, by our plane-wave PAW DFT code. That relaxed the cell's atoms again at its volume, to 0.003 eV/Å, and found its force constants by perturbation theory, at 500 eV and Γ. They were interpolated to 4×4×4 wavevectors, with the long-ranged forces of the Born charges. A mode's diffusivity sums its couplings to the others by the heat flux, and we gave that sum's delta function a Gaussian's standard deviation of 0.97 meV, which is four spacings of the lower half of the modes. The modes have Bose–Einstein statistics, and the structure is frozen at every temperature. Anharmonicity, the long free paths of sound waves, any electrons' heat and a film's interfaces are left out.", "known_error": "It usually reads low, and it failed its check on films. For about 55 bulk oxide glasses at room temperature, it gave a median 0.8 of the measured value, and 0.65 to 1.1 for eight in ten. About a quarter of those were measured as diffusivities, which we multiplied by our own heat capacities. For 19 oxide and nitride films the median was 0.8 too, but that range was 0.5 to 1.6, and it predicted the changes between one laboratory's films no better than assuming none. In–Zn and In–Ga–Zn oxides read 0.45 to 0.75, and no oxide of Hf or Zr could be checked. Other temperatures are nearly unchecked, and the cold values can be much lower still, as Si₃N₄'s was at 100 K.", "at_300_k_w_per_m_k": 0.727, "along_x_y_and_z_at_300_k_w_per_m_k": [0.73, 0.764, 0.687], "by_temperature_w_per_m_k": {"100 K": 0.385, "150 K": 0.518, "200 K": 0.614, "250 K": 0.681, "300 K": 0.727, "400 K": 0.784, "500 K": 0.815, "600 K": 0.833}}, "dielectric_response": {"method": "Perturbation theory in r²SCAN+rVV10 by our DFT code, on a shifted 2×2×2 mesh, with the ions' part from the harmonic modes at Γ. One soft mode can dominate that part in a cell.", "known_error": "These weren't themselves checked against measurements. In 356 oxide cells both constants were a median 2% above those of a method in VASP, whose static constant erred by about 25% against measured oxides. That one was 1.6 to 1.8 times too high for five of nine films with much La or Zr, and only 0.4 to 0.6 of the four highest measured constants, those of Nb₂O₅, SrTa₂O₆, LaLuO₃ and a bismuth borate.", "electronic_dielectric_constant": 4.13, "static_dielectric_constant": 17.9, "mean_born_charges_e": {"Hf": 4.69, "La": 4.16, "O": -2.5, "Zr": 4.91}}, "run_times": ["r²SCAN+rVV10 relaxation, perturbation theory with a field and Allen–Feldman sums in our DFT code (101 atoms): 793 s on 16 vCPUs (AMD EPYC)."]}